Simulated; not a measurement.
{"formula": "La6As4P", "space_group": "Cmcm", "property": "relaxed structure and formation energy", "method": {"name": "r²SCAN+rVV10", "program": "dft", "known_error": "On compounds with a large volume per atom in our tests, it missed measured formation enthalpies by 0.06 eV per atom and volumes by 1.7% on average. Its competing phases and elements may have used any of our builds. Put on one zero, their energies agreed within 0.13 meV per atom in nine of ten, but about one magnetic run in fifty ended in another state."}, "notes": ["A learned potential took the relaxation's first steps, and DFT finished it. No distortion of lower symmetry was looked for, except any that an order of spins or orbitals brings, so the crystal may be unstable against one.", "The hull is built from a list of measured and predicted phases of these elements, in the same method. Most of those were relaxed by a learned potential and then loosely by DFT, which in a few left the potential's cell as it was.", "The states at the Fermi level are averaged over about 0.1 eV.", "A label such as La1 counts that element's sites, in the structure's order.", "The formation energy is relative to double hcp La, grey As and black P (measured enthalpies usually start from red P or else from white P, which lies higher).", "Our list of phases has no other structure of this formula, so none was compared.", "r²SCAN+rVV10 can give a metal moments that are too large, or that the real one lacks, and can choose the wrong order."], "caution": "Some of these results are doubtful; see the notes after them.", "structure": {"cell": {"a": 4.29, "b": 14.226, "c": 21.629}, "sites": [["La", "4a", 0, 0, 0], ["La", "4c", 0, 0.1866, 0.25], ["La", "8f", 0, 0.2766, 0.583], ["La", "8f", 0, 0.4501, 0.1677], ["As", "8f", 0, 0.0876, 0.1293], ["As", "8f", 0, 0.3622, 0.0443], ["P", "4c", 0, 0.8344, 0.25]], "relaxed_in": "r²SCAN+rVV10", "before_relaxation": {"source": "a calculated one from the Alexandria database", "space_group": "Cmcm", "cell": {"a": 4.296, "b": 14.312, "c": 21.625}, "sites": [["La", "4a", 0, 0, 0], ["La", "4c", 0, 0.1906, 0.25], ["La", "8f", 0, 0.2765, 0.5832], ["La", "8f", 0, 0.4498, 0.1672], ["As", "8f", 0, 0.0878, 0.1303], ["As", "8f", 0, 0.3623, 0.0441], ["P", "4c", 0, 0.8356, 0.25]]}}, "values": {"formation_energy_eV_per_atom": -1.623, "energy_above_hull_meV_per_atom": 44, "cohesive_energy_eV_per_atom": 5.37, "band_gap_eV": 0.0, "states_at_fermi_level_per_eV_per_atom": 0.41, "unenhanced_sommerfeld_coefficient_mJ_per_K2_per_mol_of_atoms": 0.98, "density_g_per_cm3": 5.86, "volume_Å3_per_atom": 30.0, "magnetic_order": "ferromagnetic", "kind_of_order_is_decided_in_this_method": false, "net_moment_μB_per_formula_unit": 0.83, "dimensions_of_bonding": 3, "is_polar": false, "nearest_neighbours_Å": {"La–As": 2.95, "La–P": 3.0}, "neighbours": {"La1": "6 As at 3.06 Å [LaAs₆ octahedron]", "La2": "2 As at 2.97 Å and 2 P at 3.00 Å [LaAs₂P₂ tetrahedron, angles 91 to 123°]", "La3": "5 As (1 at 3.01, 2 at 3.03 and 2 at 3.06 Å) and 1 P at 3.94 Å [LaAs₅P octahedron, uneven bonds]", "La4": "3 As (1 at 2.95 and 2 at 3.02 Å), 2 P at 3.24 Å and 1 La at 3.56 Å", "As1 and As2": "6 La at 2.95 to 3.06 Å", "P": "8 La (2 at 3.00, 4 at 3.24 and 2 at 3.94 Å)"}, "lowest_mixture_of_other_formulas": [{"formula": "LaAs", "space_group": "Fm-3m", "share_of_atoms": 0.691, "formation_energy_eV_per_atom": -1.834, "structure_is_from": "the Materials Project"}, {"formula": "La7AsP5", "space_group": "Cmcm", "share_of_atoms": 0.236, "formation_energy_eV_per_atom": -1.694, "structure_is_from": "Alexandria"}, {"formula": "La", "share_of_atoms": 0.073}], "energy_above_that_mixture_meV_per_atom": 44}, "notes_on_the_results": {"notes": ["Through its 2 to 6 As and 0 to 2 P, each La shares edges with 6 to 12 La, and corners with 6 to 12 La (La–As/P–La 91 to 179°).", "The magnetic order is undecided, since a rougher run with opposed spins, which are slight within the atomic spheres, ended near or below parallel spins and wasn't followed up."]}, "run_times": {"relaxation_and_ground_state": ["The learned potential PET-MAD, first guess at the structure, which DFT may not use (22 atoms): 7 s on 4 vCPUs (AMD EPYC).", "r²SCAN+rVV10 single point, 13 runs: from 12 s (22 atoms, 54 k-points, light settings) to 2.6 min (44 atoms, 48 k-points, spin-polarised, light settings) on 16 vCPUs (Intel Xeon), summing to 9.3 min.", "r²SCAN+rVV10 relaxation, 2 runs (22 atoms, 96 k-points): 62 s (6 steps) and 76 s (spin-polarised, 5 steps) on 16 vCPUs (Intel Xeon).", "r²SCAN+rVV10 single point with band energies (22 atoms, 160 k-points, bands at 86 k-points, spin-polarised): 3.5 min on 16 vCPUs (Intel Xeon).", "Together these used 4.0 vCPU-hours."]}}